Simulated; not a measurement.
{"formula": "CaNiCuGe2", "space_group": "I-4m2", "property": "Bader charges", "method": {"name": "r²SCAN, with Bader's analysis of the density", "program": "our DFT code", "known_error": "In our tests on over 100 crystals, our DFT code's and VASP's mean charges of an element differed by 0.01 e in the median, and by about 0.3 e at most, in perchlorates, where our DFT code's match a calculation with all the electrons."}, "notes": ["A Bader charge is not an oxidation state: in a salt it's usually smaller, and in an alloy it also counts how the atoms share the space.", "Our own script averages the atoms' charges, and gives any maximum of the density on a bond between two like atoms of a non-metal or metalloid to those atoms.", "Electrons between the atoms, as in an electride, count as an atom's unless the density has a maximum there."], "structure": {"cell": {"a": 4.098, "c": 9.994}, "sites": [["Ca", "2a", 0, 0, 0], ["Ni", "2c", 0, 0.5, 0.25], ["Cu", "2d", 0, 0.5, 0.75], ["Ge", "4e", 0, 0, 0.3718]], "relaxed_in": "r²SCAN", "starting_structure": "a calculated one from the Open Quantum Materials Database"}, "values": {"mean_charges_e": {"Ca": 1.41, "Ni": -0.29, "Cu": -0.16, "Ge": -0.48}, "mean_basin_volumes_Å3": {"Ca": 13.4, "Ni": 15.1, "Cu": 14.7, "Ge": 20.4}}, "ground_state": {"method": "r²SCAN", "program": "our DFT code", "energy_above_hull_meV_per_atom": 17, "magnetic_order": "none"}, "run_times": {"this_property": ["Our DFT code, r²SCAN single point with Bader charges (5 atoms, 1,125 k-points): 23 s on 4 vCPUs (AMD EPYC)."]}}